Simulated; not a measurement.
{"material": "amorphous B₄₄H₂₈Si₂₈ at 1.985 g/cm³", "family": "covalent amorphous films", "design": {"base": "B", "second": "Si", "second_percent": 28, "third": "H", "third_percent": 28, "fourth": null, "fourth_percent": 0, "packing": 92}, "nominal_atomic_percent": {"B": 44.0, "H": 28.0, "Si": 28.0}, "method": "One cell of this glass, which learned potentials quenched from the melt and DFT then relaxed. One cell's values scatter about the glass's. Springs hindered gas molecules from forming while it was hot, and where there is Si they also hinder any O from bonding to C or H. The density is an input. So fast a quench leaves far more dangling bonds than a real film has, and the composition may really crystallise or unmix. VASP then calculated the cells in r²SCAN+rVV10 at one k-point, without spin. A cell counts as relaxed if no force is over 0.15 eV/Å. A learned potential proposes how the ions follow a strain or a field, and directions in which it slides are pinned. That can leave one cell's modulus a fifth too high. The moduli are Voigt's averages, an upper bound. Neighbours are counted within 0.4 Å of the sum of their covalent radii but not across four-membered rings, and their means are over the atoms other than hydrogen. The mean bond length averages each kind of bond's median, and leaves out bonds to hydrogen. The formation energy is from the elements' crystals and molecules, whose runs had their own cutoff and k-meshes, with no correction. The electrons' responses are plain r²SCAN's. The spectrum is of independent electrons on a finer mesh, with the empty bands raised by HSE06's shift. The index is at 633 nm, from ε∞ in a finite field, with that spectrum's dispersion. A defect's absorption can pull a cell's index below √ε∞.", "check_against_measurements": {"summary": "Against measurements on deposited films, at their measured densities, this method's mean error, and its root-mean-square error in a change, were: Young's modulus 15% high and 31% (9 cases, and 4 with no value); index 31% high and 76% (10 cases, and 7 with no value); dielectric constant κ 4% low and 23% (13 cases, and 1 with no value). Over amorphous materials of all sorts, they were 1% high and 2% for 50 bond lengths, and 1% high and 13% for 53 coordination numbers. The index did no better than predicting no change. No formation energy or thermal conductivity was compared.", "properties": {"Young's modulus": {"bar": "missed, with an error in a change of 31%, against a bar of 22% and 143% for predicting no change", "least_change_taken_as_resolved": "37%"}, "dielectric constant κ": {"bar": "missed, with an error in a change of 23%, against a bar of 15% and 40% for predicting no change", "least_change_taken_as_resolved": "27%"}, "mean bond length": {"bar": "missed, with an error in a change of 2.7% among films, against a bar of 2% and 22% for predicting no change", "least_change_taken_as_resolved": "4%"}, "mean coordination number": {"bar": "missed, with an error in a change of 13% (15% among films), against a bar of 10% and 69% for predicting no change", "least_change_taken_as_resolved": "17%"}}, "failed": {"refractive index": "an error in a change of 76%, against a bar of 3.5% and 18% for predicting no change"}}, "atoms_in_the_cell": {"B": 55, "H": 35, "Si": 35}, "density_g_per_cm3": 1.985, "youngs_modulus_gpa": 100.11, "mean_coordination": 5.156, "mean_bond_length_angstrom": 1.944, "formation_energy_ev_per_atom": 0.131, "pressure_gpa": 2.508, "refractive_index": 3.264, "bulk_modulus_gpa": 62.081, "shear_modulus_gpa": 40.654, "electronic_dielectric_constant": 9.641, "hse06_gap_between_levels_at_gamma_ev": 1.063, "failures": ["It gave no ions' response. The learned potential, which proposes the ions' moves, kept sliding into other minima."], "structure_from_the_learned_potential": {"cubic_cell_side_angstrom": 11.05, "positions_angstrom": {"B": [[5.377, 10.628, 4.142], [1.44, 4.205, 4.396], [1.803, 4.907, 11.034], [7.644, 10.148, 8.774], [3.564, 5.528, 10.869], [2.902, 3.366, 8.931], [7.615, 8.419, 8.596], [0.824, 10.927, 6.541], [4.399, 2.83, 10.003], [1.174, 3.683, 6.05], [9.066, 8.394, 0.024], [0.221, 3.028, 4.67], [2.439, 4.982, 9.454], [8.3, 0.17, 10.054], [4.964, 3.134, 0.724], [7.322, 7.832, 0.32], [0.168, 4.924, 6.82], [2.051, 3.122, 0.668], [2.608, 2.205, 10.188], [8.67, 0.182, 0.713], [3.644, 2.032, 0.499], [3.88, 10.71, 3.142], [10.999, 4.331, 3.466], [8.228, 7.497, 9.893], [2.768, 4.793, 1.345], [6.158, 4.081, 3.997], [4.109, 4.569, 9.337], [4.071, 0.377, 4.663], [10.968, 6.178, 5.636], [7.265, 10.717, 1.563], [9.476, 10.046, 10.842], [0.714, 5.785, 4.121], [6.5, 11.003, 9.814], [9.729, 3.862, 4.587], [6.681, 9.149, 1.323], [5.793, 8.832, 10.872], [3.536, 3.3, 1.657], [5.694, 1.243, 4.834], [0.654, 0.049, 8.252], [9.683, 5.032, 5.931], [5.879, 10.532, 0.495], [8.568, 9.547, 1.317], [6.524, 7.681, 9.757], [4.461, 4.714, 1.246], [5.029, 2.804, 4.396], [7.093, 0.725, 0.229], [10.444, 3.472, 6.166], [1.527, 3.568, 10.013], [9.023, 9.027, 9.421], [1.473, 5.374, 5.68], [10.026, 5.575, 4.272], [6.282, 2.405, 3.405], [2.671, 0.873, 3.858], [6.152, 9.273, 9.083], [5.122, 4.455, 10.704]], "H": [[2.564, 4.081, 3.902], [6.209, 4.853, 10.439], [2.308, 5.439, 2.215], [4.375, 5.289, 6.339], [1.58, 0.466, 3.632], [6.394, 1.169, 5.806], [5.835, 6.778, 9.439], [0.883, 5.632, 0.279], [10.637, 10.283, 10.87], [0.203, 5.188, 7.968], [7.059, 4.395, 4.712], [4.744, 5.065, 8.466], [8.779, 3.264, 4.205], [9.992, 8.931, 8.748], [7.771, 8.022, 7.5], [8.695, 5.306, 6.525], [6.144, 8.724, 2.296], [7.851, 3.326, 1.272], [4.737, 8.365, 0.084], [7.227, 4.151, 8.389], [10.159, 3.176, 0.414], [10.92, 4.117, 2.306], [0.451, 7.541, 10.01], [1.166, 2.627, 1.293], [9.397, 1.027, 1.109], [0.317, 1.917, 4.302], [9.737, 4.258, 9.405], [10.295, 0.561, 2.841], [7.788, 10.67, 7.713], [2.024, 5.833, 8.743], [7.366, 6.717, 6.104], [3.703, 6.708, 10.846], [2.741, 8.586, 10.622], [1.196, 6.619, 3.437], [8.653, 1.221, 9.503]], "Si": [[5.503, 5.523, 2.738], [2.333, 9.89, 0.173], [2.183, 0.371, 9.469], [3.204, 6.319, 5.928], [7.426, 6.311, 1.652], [2.947, 8.156, 7.356], [2.8, 8.988, 3.378], [7.033, 0.484, 3.346], [10.96, 8.063, 6.047], [8.827, 6.896, 3.374], [9.033, 6.06, 10.982], [9.178, 9.28, 5.393], [0.953, 8.83, 1.854], [4.041, 0.097, 1.156], [3.343, 2.655, 3.455], [6.686, 2.4, 1.31], [4.918, 9.279, 7.5], [7.461, 7.761, 5.059], [1.8, 9.28, 5.552], [4.261, 7.243, 4.036], [9.989, 0.309, 5.985], [10.622, 3.223, 10.056], [5.576, 1.559, 8.919], [2.557, 0.765, 6.044], [6.928, 2.944, 7.565], [5.005, 3.506, 6.201], [10.207, 1.265, 8.883], [9.168, 2.18, 7.021], [9.805, 8.986, 2.824], [2.803, 2.914, 6.983], [0.852, 9.117, 7.871], [5.501, 8.928, 5.183], [10.917, 7.364, 0.325], [3.958, 0.278, 7.88], [9.293, 0.201, 3.865]]}}, "structure_relaxed_by_dft": {"cubic_cell_side_angstrom": 11.05, "positions_angstrom": {"B": [[5.366, 10.572, 4.177], [1.468, 4.22, 4.364], [1.838, 4.9, 11.019], [7.598, 10.162, 8.763], [3.575, 5.49, 10.841], [2.836, 3.333, 8.908], [7.614, 8.441, 8.621], [0.712, 11.005, 6.565], [4.398, 2.801, 10.009], [1.156, 3.671, 6.004], [9.109, 8.414, 0.015], [0.217, 3.066, 4.598], [2.417, 4.92, 9.39], [8.299, 0.115, 10.042], [4.969, 3.122, 0.78], [7.344, 7.848, 0.373], [0.176, 4.927, 6.8], [2.06, 3.135, 0.664], [2.611, 2.177, 10.194], [8.654, 0.18, 0.682], [3.627, 2.011, 0.481], [3.871, 10.679, 3.16], [11.036, 4.4, 3.415], [8.234, 7.527, 9.938], [2.775, 4.803, 1.306], [6.173, 4.041, 3.996], [4.114, 4.511, 9.333], [4.069, 0.374, 4.677], [11.045, 6.224, 5.622], [7.254, 10.699, 1.56], [9.5, 10.052, 10.875], [0.786, 5.821, 4.106], [6.487, 11.027, 9.806], [9.747, 3.94, 4.517], [6.649, 9.148, 1.351], [5.796, 8.774, 10.919], [3.547, 3.293, 1.664], [5.689, 1.184, 4.869], [0.619, 0.024, 8.254], [9.718, 5.088, 5.891], [5.862, 10.51, 0.462], [8.546, 9.524, 1.31], [6.522, 7.676, 9.764], [4.482, 4.677, 1.268], [5.045, 2.719, 4.44], [7.072, 0.723, 0.232], [10.42, 3.499, 6.108], [1.505, 3.563, 9.981], [8.981, 9.124, 9.434], [1.513, 5.356, 5.681], [10.089, 5.66, 4.251], [6.306, 2.394, 3.38], [2.664, 0.836, 3.834], [6.124, 9.264, 9.142], [5.109, 4.416, 10.681]], "H": [[2.614, 4.081, 3.888], [6.212, 4.807, 10.441], [2.347, 5.46, 2.191], [4.437, 5.196, 6.274], [1.545, 0.436, 3.736], [6.475, 1.116, 5.778], [5.85, 6.755, 9.444], [0.908, 5.621, 0.224], [10.659, 10.319, 10.881], [0.19, 5.153, 7.961], [7.083, 4.296, 4.739], [4.727, 5.004, 8.432], [8.784, 3.375, 4.106], [9.95, 9.109, 8.744], [7.79, 8.028, 7.531], [8.728, 5.373, 6.481], [6.089, 8.733, 2.328], [7.86, 3.427, 1.158], [4.767, 8.262, 0.162], [7.2, 4.205, 8.37], [10.17, 3.08, 0.45], [10.972, 4.217, 2.244], [0.458, 7.601, 9.983], [1.176, 2.642, 1.297], [9.367, 1.051, 1.041], [0.314, 1.951, 4.231], [9.652, 4.217, 9.516], [10.019, 1.096, 2.721], [7.717, 10.675, 7.688], [2.017, 5.777, 8.675], [7.313, 6.636, 6.18], [3.72, 6.668, 10.795], [2.769, 8.562, 10.731], [1.298, 6.659, 3.443], [8.677, 1.163, 9.473]], "Si": [[5.53, 5.506, 2.747], [2.326, 9.88, 0.224], [2.156, 0.325, 9.5], [3.22, 6.325, 5.924], [7.492, 6.304, 1.686], [2.957, 8.109, 7.453], [2.791, 8.918, 3.361], [6.993, 0.385, 3.361], [10.943, 8.108, 6.121], [8.818, 6.974, 3.428], [9.068, 6.04, 10.998], [9.136, 9.276, 5.447], [0.928, 8.811, 1.869], [4.046, 0.094, 1.157], [3.343, 2.624, 3.44], [6.753, 2.442, 1.266], [4.9, 9.257, 7.561], [7.47, 7.715, 5.178], [1.943, 9.257, 5.624], [4.306, 7.226, 4.048], [9.918, 0.36, 5.886], [10.61, 3.188, 10.085], [5.578, 1.568, 8.912], [2.55, 0.652, 6.066], [6.915, 2.973, 7.576], [4.957, 3.505, 6.225], [10.2, 1.294, 8.826], [9.136, 2.221, 6.989], [9.799, 9.102, 2.868], [2.732, 2.87, 6.979], [0.848, 9.059, 7.97], [5.526, 8.886, 5.26], [10.941, 7.337, 0.312], [3.95, 0.258, 7.916], [9.325, 0.291, 3.752]]}}, "run_times": ["melt and quenches on learned NEPs in LAMMPS, and an anneal on PET-MAD-S 1.6, 6 runs (125 atoms): 3,812 to 6,957 s each on 4 vCPUs (AMD EPYC, Intel Xeon).", "r²SCAN+rVV10 relaxation in VASP, 6 runs (125 atoms): 470 to 969 s each on 16 vCPUs (AMD EPYC, Intel Xeon).", "r²SCAN response to a field in VASP, 4 runs (125 atoms): 702 to 1,292 s each on 16 vCPUs (AMD EPYC, Intel Xeon).", "r²SCAN+rVV10 force constants in VASP, with no result: 643 s on 16 vCPUs (AMD EPYC).", "r²SCAN+rVV10 elastic constants in VASP, 6 runs (125 atoms): 704 to 1,371 s each on 16 vCPUs (AMD EPYC, Intel Xeon).", "HSE06 levels in VASP, 4 runs (125 atoms): 54 to 74 s each on 16 vCPUs (AMD EPYC, Intel Xeon).", "r²SCAN optical spectrum in VASP, 4 runs (125 atoms): 214 to 409 s each on 16 vCPUs (AMD EPYC, Intel Xeon).", "r²SCAN+rVV10 force constants in VASP, 3 runs (125 atoms): 430 to 788 s each on 16 vCPUs (AMD EPYC, Intel Xeon)."]}